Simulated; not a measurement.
{"formula": "EuHg3", "space_group": "P6_3/mmc", "property": "altermagnetism and spin splitting", "method": {"name": "r²SCAN", "program": "dft", "known_error": "Its classing of a given order agreed with a second analysis for all 137 antiferromagnets in our tests, so it is as sure as the calculated order and structure."}, "notes": ["In the calculated order, spins are opposed in all of the Eu–Eu pairs at 4.71 Å and in none at 5.12 Å. The real crystal's pattern can be another.", "The values leave out spin–orbit coupling.", "The remaining notes are on the crystal's structure and ground state.", "r²SCAN puts Eu's filled 4f levels too high, which narrows the gap of a compound of divalent Eu or closes it, and its volume can be 5% too small.", "r²SCAN can choose the wrong magnetic order in a metal."], "structure": {"cell": {"a": 6.841, "c": 5.122}, "sites": [["Eu", "2c", "1/3", "2/3", 0.25], ["Hg", "6h", 0.8407, 0.6814, 0.25]], "relaxed_in": "r²SCAN", "starting_structure": "a calculated one from the Materials Project"}, "values": {"is_altermagnet": false, "largest_spin_moment_within_a_sphere_μB": 6.89}, "ground_state": {"method": "r²SCAN", "program": "dft", "energy_above_hull_meV_per_atom": 0, "magnetic_order": "antiferromagnetic"}, "notes_on_the_results": {"notes": ["It isn't an altermagnet, since an inversion takes one spin's atoms to the other's, which makes the two spins' bands the same at every k-point. None of the orders that were searched is one."]}}